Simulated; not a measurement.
{"property": "core-level binding energies and their shifts (XPS)", "surface": "bare NiSi(010), in the setting Pnma, whose b is the shortest axis", "species": "tBuOH (tert-butanol), adsorbed whole. Its O is bonded to 1 Si of the surface.", "structure_from": "r²SCAN+rVV10 in our DFT code relaxed it, after a search with a learned potential. It's the lowest structure found in which the adsorbate stays whole, and its reactions, which may lead lower, weren't searched for. In that functional it lies at -1.33 eV from the clean slab and the free adsorbate.", "series": ["Core levels after adsorption of water and the alcohols, ROH, on bare NiSi(010), in the setting Pnma, whose b is the shortest axis, changing the group R", "Core levels after adsorption of tBuOH on bare silicides and aluminides, changing the compound"], "slab": "The slab was cut from the bulk crystal, with 5 atomic layers. The lowest 2 are held at the bulk's places. Here its cell has 40 Ni, 40 Si, 4 C, O and 10 H in all, on 1.13 nm², which makes 0.89 of the added species per nm². This five-layer slab takes a (1×2) distortion of up to 0.5 Å, which is calculated and not a measured one, and an adsorbate can change it. The clean face is metastable, as a rearranged form of a slab of 80 atoms lies about 0.1 eV lower in r²SCAN+rVV10.", "definition": "A binding energy is the energy that takes one electron out of that atom's core shell, with the other electrons relaxed and the nuclei held, as in the main line of an X-ray photoelectron spectrum (XPS). It counts from the Fermi level. For a shift from a gas, the clean face's work function is added. A shift is this line less the other, so that a positive one is a higher binding energy. Its initial-state part is the change in the depth of the shell's Kohn–Sham level without a hole, and its final-state part is the rest, which is negative where the hole is better screened. Satellites, multiplets and vibrations are left out.", "method": "Plane-wave PAW DFT in VASP 6.6.1, in r²SCAN, RPBE and PBEsol, all on that one structure, with a cutoff of 450 eV, real-space projectors, Gaussian smearing of 0.15 eV, a shifted 3×3 mesh, and the Coulomb kernel cut off across the vacuum. The PAW files are Ni, Si_GW, C, O and H. Each energy is the difference of two self-consistent total energies, with and without the hole (ΔSCF). The hole is spherical and has no spin, and the rest of the core is frozen. The runs have no spin. The electron goes to the Fermi level. Our own classical correction, for a charge and its mirror image with the calculated dipole, takes out the repulsion of the hole's periodic images. Charges are Bader's, from critic2, and count the hole's own. They're only a rough guide to a shift, since a hole makes its atom's basin swell, and the border between two atoms of one element moves easily. So a species' gain of Bader electrons overstates what the hole draws from the slab, most of all where its atom is bonded to the surface. A bond here is a distance within about 0.4 Å of the sum of two covalent radii.", "scale": "The calculation gives only differences, so each functional is made to match one measured line of each element, which no shift depends on: O 1s at 539.9 eV in H2O gas (as given by Ozaki et al., 2016); C 1s at 290.84 eV in CH4 gas (as given by Wang and Chong, 2025); Si 2p3/2 at 107.1 eV in SiH4 gas (our estimate from the 107.3 eV that Ozaki et al., 2016 give for Si 2p, which we take for the doublet's centre); Ni 2p3/2 at 852.8 eV from the Fermi level in NiAl (as given by Hsu et al., 1988).", "known_errors": "Our lab check was on faces of metals, clean and with atoms or small molecules. r²SCAN missed 19 measured shifts of the substrate's own top atoms by 0.07 eV on average, or 20% of their mean size (RPBE by 0.06 eV and PBEsol by 0.06 eV), and by 0.1 at most, and had the right sign in 15 of the 15 of 0.2 eV or more. It missed 34 binding energies by 0.20 eV on average, or 0.05% (RPBE by 0.26 eV and PBEsol by 0.27 eV), and by 0.7 at most. In a change of those from one species or surface to another it missed by 0.29 eV, or 23% of the changes' mean size. That met our own marks. It had no case like this one, with such a species on this sort of substrate, so these values' errors may be larger. The scale of Ni is set in a metallic crystal, and carries over to other materials less well. On such scales r²SCAN's binding energies of gases were off from measurements by -0.1 to +0.1 eV for Sn, -1.2 to -0.3 eV for Ti, -1.1 to -0.3 eV for Cr, +0.3 to +0.4 eV for Fe and +0.2 to +0.9 eV for Co (at most 0.3%), and no other element was tested. A distance between such a line and another element's has that error too, and shifts between like compounds should be surer. On the molecules by which we chose the PAW files, r²SCAN's shifts differed on average from those of all-electron PySCF, whose whole core relaxes, by 0.03 eV for O (2%; 8 molecules; 0.05 eV in the final-state part alone), 0.05 eV for C (1%; 10 molecules; 0.03 eV in the final-state part alone), 0.18 eV for Si (7%; 6 molecules; 0.11 eV in the final-state part alone) and 0.08 eV for Ni (8%; 3 molecules; 0.23 eV in the final-state part alone). In tests on Al, Cu or Ru, a line moved by 0.02 eV on average and 0.07 at most with the holes twice as far apart, at the same coverage (6 holes, in PBEsol); by 0.01 eV on average and 0.02 at most with a finer k-mesh (6 holes, in PBEsol); by 0.04 eV on average and 0.14 at most with a cutoff of 600 eV and exact projectors (6 holes, in r²SCAN). At the top of a tall species the holes' distance moved one by 0.11 eV. No thicker slab of a metal was tested. No shift of a surface species from a free molecule was checked against measurements, and such a one also has the error of the face's vacuum level. The lines are for this coverage, and include the field of the species in the other cells. In three PBEsol tests outside metals, a quarter of the coverage moved a line by 0.14 to 0.37 eV, or 14 to 27% of the species' change to the vacuum level. A line also depends on its structure: bonds 0.02 Å shorter moved one molecule's Hf 4f by 0.22 eV.", "substrate": {"about": "Its own lines are of a hole in a supercell of 96 atoms of the bulk crystal, at the slab's calculated lattice. The scales' crystals have lattices of their own, so even a pure metal's line can differ a little from the one that sets its scale.", "binding_energy_eV": {"Ni 2p3/2": {"r²SCAN": 853.74, "RPBE": 853.68, "PBEsol": 853.66}, "Si 2p3/2": {"r²SCAN": 99.57, "RPBE": 99.68, "PBEsol": 99.77}}, "clean_face's_work_function_eV": {"r²SCAN": 4.72, "RPBE": 4.54, "PBEsol": 4.73}, "work_function_with_the_species_in_r²SCAN_eV": 3.64}, "lines": [{"line": "O 1s", "atom": "O1", "which_is": "O in tBuOH, bonded to H and C, and to Si of the surface", "atoms_like_it_with_itself": 1, "bond_lengths_ang": {"H": [1.0], "C": [1.52], "surface Si": [1.83]}, "height_over_the_clean_face's_outermost_heavy_atom_ang": 1.6, "binding_energy_eV": {"r²SCAN": 533.67, "RPBE": 533.62, "PBEsol": 533.68}, "shifts": [{"from": "free tBuOH's O bonded to H and C", "eV": {"r²SCAN": 0.12, "RPBE": -0.07, "PBEsol": 0.07}, "initial-state_part_in_r²SCAN_eV": 3.38, "final-state_part_in_r²SCAN_eV": -3.26}], "in_r²SCAN": {"bader_charge_without_and_with_the_hole_e": [-1.33, -0.86], "species'_gain_of_bader_electrons_with_the_hole": 0.45, "correction_for_the_hole's_images_already_included_eV": -0.03}}, {"line": "C 1s", "atom": "C2", "which_is": "C in tBuOH, bonded to 3 C and O", "atoms_like_it_with_itself": 1, "bond_lengths_ang": {"C": [1.51, 1.51, 1.52], "O": [1.52]}, "height_over_the_clean_face's_outermost_heavy_atom_ang": 3.0, "binding_energy_eV": {"r²SCAN": 287.41, "RPBE": 287.3, "PBEsol": 287.35}, "shifts": [{"from": "free tBuOH's C bonded to O and 3 C", "eV": {"r²SCAN": -0.07, "RPBE": -0.29, "PBEsol": -0.23}, "initial-state_part_in_r²SCAN_eV": 2.12, "final-state_part_in_r²SCAN_eV": -2.19}], "in_r²SCAN": {"bader_charge_without_and_with_the_hole_e": [0.35, -0.65], "species'_gain_of_bader_electrons_with_the_hole": 0.52, "correction_for_the_hole's_images_already_included_eV": -0.07}}, {"line": "C 1s", "atom": "C3", "which_is": "C in tBuOH, bonded to 3 H and C", "atoms_like_it_with_itself": 3, "bond_lengths_ang": {"H": [1.09, 1.09, 1.09], "C": [1.51]}, "height_over_the_clean_face's_outermost_heavy_atom_ang": 3.2, "doubt": "With a hole in every cell the work function is under 2 eV, so the species probably draws too many electrons. In one such test, putting the holes twice as far apart cut those by 30%, and the line by 0.11 eV.", "binding_energy_eV": {"r²SCAN": 285.42, "RPBE": 285.44, "PBEsol": 285.33}, "shifts": [{"from": "free tBuOH's C bonded to 3 H and C", "eV": {"r²SCAN": -0.34, "RPBE": -0.47, "PBEsol": -0.45}, "initial-state_part_in_r²SCAN_eV": 1.51, "final-state_part_in_r²SCAN_eV": -1.85}], "in_r²SCAN": {"bader_charge_without_and_with_the_hole_e": [-0.01, -1.12], "species'_gain_of_bader_electrons_with_the_hole": 0.33, "range_of_the_like_atoms'_initial-state_shifts_from_this_one_eV": [-0.08, 0.1], "correction_for_the_hole's_images_already_included_eV": -0.12}}, {"line": "Si 2p3/2", "atom": "Si4", "which_is": "surface Si bonded to 4 Ni and Si, and to O of the species", "atoms_like_it_with_itself": 1, "bond_lengths_ang": {"Ni": [2.23, 2.34, 2.37, 2.41], "Si": [2.46], "species O": [1.83]}, "height_over_the_clean_face's_outermost_heavy_atom_ang": 0.0, "binding_energy_eV": {"r²SCAN": 100.05, "RPBE": 100.11, "PBEsol": 100.2}, "shifts": [{"from": "the substrate's own line", "eV": {"r²SCAN": 0.49, "RPBE": 0.43, "PBEsol": 0.44}, "initial-state_part_in_r²SCAN_eV": 0.37, "final-state_part_in_r²SCAN_eV": 0.12}], "in_r²SCAN": {"bader_charge_without_and_with_the_hole_e": [0.79, 0.1], "correction_for_the_hole's_images_already_included_eV": 0.0}}], "agreement_of_the_functionals": {"shifts_whose_sign_they_agree_on": 2, "shifts_whose_sign_they_disagree_on": 0, "other_shifts_within_0.1_eV_of_zero_in_one_or_more": 2, "their_mean_span": "0.15 eV, or 58% of the shifts' mean size"}, "clean_face's_top_atoms'_binding_energies_in_r²SCAN_eV": ["Si bonded to 4 Ni and Si, 0.0 Å deep: 98.99", "Si bonded to 5 Ni, 0.0 Å deep: 99.49", "Si bonded to 6 Ni and Si, 1.7 Å deep: 99.35"], "structure": {"about": "In Å, with z along the outward normal. The atoms with lines are numbered, and the rest of the species and the slab's nearest atoms follow.", "cell_ang": [[10.179, 0.0, 0.0], [0.0, 11.095, 0.0], [0.0, 0.0, 22.0]], "atoms": ["O1 0.00 0.00 0.00", "C2 0.07 -0.50 1.43", "C3 -1.20 -1.29 1.65", "Si4 -0.39 -0.85 -1.57", "C 1.32 -1.34 1.56", "C 0.12 0.77 2.26", "H 1.42 -1.69 2.59", "H 2.21 -0.75 1.31", "H 1.28 -2.20 0.90", "H 1.01 1.36 2.03", "H -0.77 1.38 2.09", "H 0.16 0.50 3.32", "H -2.08 -0.68 1.45", "H -1.23 -2.18 1.01", "H -1.23 -1.62 2.69", "H 0.65 0.75 -0.17", "Ni -2.08 -2.31 -1.61", "Si 2.20 1.85 -1.48", "Ni -1.96 0.19 -2.94", "Ni 0.49 -3.05 -1.71", "Ni 0.59 0.79 -3.03", "Si 1.52 -1.41 -3.01", "Ni 0.48 3.25 -1.58", "Ni 3.01 -2.30 -1.59", "Si -1.09 -3.32 -3.29", "Si -0.35 -0.35 -4.79", "Si -3.59 -1.43 -3.04", "Si 2.29 -4.53 -1.60"]}, "run_times": ["the ground state of a slab in VASP, in PBEsol and then RPBE and then r²SCAN (95 atoms): 1,261 s on 16 vCPUs (AMD EPYC).", "a core hole of a slab in VASP, in PBEsol and then RPBE and then r²SCAN, 4 runs (95 atoms): 1,407 to 1,942 s each on 16 vCPUs (AMD EPYC)."]}